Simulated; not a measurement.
{"fragment": "Al(CH3)2Cl", "formula": "AlC2H6Cl", "covered_by": "CO*, 6 in the cell, or 6.6 a nm²", "face": "CoAl(110)", "about": "Part of a network of reactions for the thermal atomic layer deposition of CoAl on itself. The slab was cut from the crystal at rev-vdW-DF2's lattice (a = 2.839 Å), and is 6.2 Å thick, with its lowest 50% of atoms held and Al and Co outermost. It's the face that NiAl and RhAl have lowest in rev-vdW-DF2, and its surface energy is 5% above that of CoAl's own lowest, (210), at the middle of the film's range of chemical potentials. In rev-vdW-DF2's tests of this slab with Cl, CO and an adatom, a finer k-mesh than the energies' moved an energy of adsorption by up to 0.02 eV (0.8%), a wider cell (where the site was the same) by 0.006 eV (0.3%), and more held layers by 0.04 eV (1.9%), where the percentages are of those energies' mean size. The clean slab has no moment in rev-vdW-DF2, but r²SCAN+rVV10 has a magnetic state that is 41 meV an atom lower, which isn't used.", "method": "Plane-wave PAW DFT in our DFT code. rev-vdW-DF2 made the structures and vibrations, from starts that learned potentials proposed, and r²SCAN+rVV10, optB88-vdW and RPBE are single points on those structures. optB88-vdW is close kin to rev-vdW-DF2, so their agreement shows little. RPBE has no dispersion, so it binds large fragments too weakly, to the slab and to each other. A star marks what is adsorbed. Energies are electronic, with no zero-point energy unless they say so. PET-MAD ran with D3 dispersion. The slab is Al32Co32, with its lowest 32 atoms held, in a cell of 0.91 nm² by 25 Å, with a dipole correction. Its k-mesh is 2×2 shifted for structures and 3×3 shifted for energies, which are extrapolated from a Gaussian smearing of 0.2 eV. Each energy had a search for lower electronic states. rev-vdW-DF2's also tested for a magnet, and the other methods have spin only where it found one. In a bond or a structure the slab's atoms are marked (s) and the layer's (l), and z is from the slab's highest atom under the layer alone. Atoms count as bonded within 1.22 times the sum of their covalent radii plus 0.1 Å, and hollows of different stacking aren't told apart. Wavenumbers are with the slab held still, so by the reduced mass the stretch of a bond to one of its atoms is too low, by up to about half where that atom is much the lighter. The layer is held still too, so the stretch of a heavy atom's bond to one of its light atoms can be several times too low. The layer's copies are spectators, and whatever the equation names is added to them. Every structure has that same count, which stay whole on the slab but are arranged anew, and its energy is taken against the layer alone, as its own search arranged it, which needn't be the lowest way. What is added can squeeze the spectators into the rest of a small cell, which can cost more than on a wide face at this coverage. Only a metal atom that is added, bare or in a complex, may bond to spectators, and not if one of its ligands is their like. Any other bond to one counts as another species, and so as another step. Whether such a layer would form, or last at a process's temperature, isn't tested here.", "the_layer_alone_in_rev-vdW-DF2": {"copies_by_their_bonds": {"C to 1 Co": 6}}, "known_errors": ["Against 9 binding energies of H, O and small molecules on Ru, Rh and Ir, derived from measurements, the mean absolute error was 0.33 eV (29% of the mean size) in rev-vdW-DF2, 0.49 (43%) in r²SCAN+rVV10, 0.33 (29%) in optB88-vdW and 0.29 (25%) in RPBE. In rev-vdW-DF2, all of them were too strong. RPBE's error is mostly that of NH₃ and two alkanes, which it binds too weakly or not at all. In rev-vdW-DF2, 7 differences between them of over 0.2 eV (0.61 on average) were 25% off, and 100% had the right sign. So rev-vdW-DF2 missed our pass mark (0.2 eV and 25%, with differences under 50% off and 85% right in sign). Trends between faces are barely tested. No measured case had a halogen, a precursor or a large ligand, or was on Mo or a compound.", "In all 26 whole reactions that were checked against tabulated enthalpies (of metal halides, carbonyls and RuO₄), all four methods put the way from the gaseous precursor to the film too far uphill, by a mean 1.6 to 1.9 eV a molecule (47% to 57% of the mean size). Their spread doesn't show this error, and how it's shared among the steps is unknown.", "That check is of clean faces. Among spectators only two values were checked, water's binding among O on Ru and CO's barrier to burning among O on Rh (with 0.44 of a layer, against the measured 0.5), and the mean absolute error was 0.18 eV (20% of the mean size) in rev-vdW-DF2, 0.33 (37%) in r²SCAN+rVV10, 0.18 (21%) in optB88-vdW and 0.27 (30%) in RPBE. These are too few for a pass.", "A lower arrangement may exist. A fragment that is no step's reactant has seldom had such a start.", "Of 161 random states and tops on covered faces, a search twice as long from another seed found one lower by over 0.1 eV for 29 (18%), by 1.12 eV at most, and only a higher one for 25. It found one for 1 of the 2 that had none.", "In 14 random cases with no spin in the narrower cells, VASP's r²SCAN+rVV10 gave the saddles' heights over their two ends within 0.008 eV of this program's on average (1.0% of their mean size), and 0.04 eV at worst."], "search": "The learned potential PET-MAD relaxed 56 starts, and then 32 changes to the lowest. The starts brought the free molecule down onto the layer or into a hole in it, or took its poses from the clean face, so a lower form may lie behind a barrier. Some were set aside, as it broke up (1 start). Another learned potential relaxed the lowest again. DFT relaxed 6 of the proposed structures.", "reaction": "Al(CH3)2Cl(g) → Al(CH3)2Cl*", "its_energy_eV": {"covered": {"rev-vdW-DF2": -1.03, "r²SCAN+rVV10": -1.12, "optB88-vdW": -1.16, "RPBE": 0.2, "range": "1.36 eV, 155% of their mean size (0.13 eV without RPBE)", "signs": "differ, but only by RPBE's"}, "clean": {"rev-vdW-DF2": -1.55, "r²SCAN+rVV10": -1.72, "optB88-vdW": -1.54, "RPBE": -0.54}}, "rise_from_the_clean_face_eV": {"rev-vdW-DF2": 0.52, "r²SCAN+rVV10": 0.6, "optB88-vdW": 0.38, "RPBE": 0.74, "range": "0.36 eV, 64% of their mean size (0.22 eV without RPBE)", "signs": "agree"}, "entrance": "PET-MAD pressed the molecule through the layer onto the slab and lifted it off in several ways, and DFT relaxed only the highest point of the lowest one or two, with the height of its centre held and springs that keep its bonds from stretching far, which can raise it. A point whose layer then moved by over 0.8 Å is passed over, so the easiest way in may be lower. It lay 5.7 Å from the slab, and at -0.23 eV against the free molecule in rev-vdW-DF2. So no clear barrier over the gas was seen, but the potential may hide one further in.", "in_rev-vdW-DF2": {"bonded": "Cl to 1 Al; Al to a spectator's O", "bonded_on_the_clean_face": "Al to 2 Al and 2 Co; Cl to 1 Co", "bonds_to_the_slab_Å": {"Cl10–Al(s)": [2.46]}, "own_bonds_Å": {"Al1–C2": 1.95, "Al1–C6": 1.94, "Al1–Cl10": 2.34}, "bader_charge_e": 0.07, "bader_charges_e": {"Al1": 2.33, "C2": -0.71, "C6": -0.73, "Cl10": -0.84}, "work_function_eV": {"the_layer_alone": 5.87, "with_it": 5.62}, "wavenumbers_cm-1": "33 74 95 108 117 130 148 160 171 185 280 291 562 594 620 681 706 710 1190 1195 1392 1395 1401 1406 2920 2937 2982 3006 3012 3012", "to_the_nearest_spectators_Å": ["Al1–O(l) 1.89", "H5–O(l) 3.06", "Cl10–C(l) 3.10"], "structure_Å": "Al1 0.00 0.00 3.90; C2 1.91 0.36 4.11; H3 2.42 -0.37 4.76; H4 2.06 1.36 4.54; H5 2.44 0.34 3.14; C6 -1.44 0.05 5.20; H7 -1.31 -0.70 5.99; H8 -2.42 -0.13 4.73; H9 -1.49 1.04 5.70; Cl10 -0.21 -2.05 2.79; Al(s) -0.31 -2.36 0.35; O(l) -0.49 1.14 2.47; O(l) 5.15 1.74 2.86; C(l) -3.11 -2.28 1.71"}, "notes": ["Al(CH3)2Cl* is bound differently on the clean face (Al to 2 Al and 2 Co; Cl to 1 Co), so the two faces' values are of unlike states."], "doubts": ["Some of these results are doubtful; see the notes after them."], "notes_on_the_results": {"doubts": ["In rev-vdW-DF2 1 of 5 starts of Al(CH3)2Cl* on the clean face didn't stay as they were. The lowest of those became Al(CH3)Cl* + CH3*, 0.42 eV below the given state, which may be short-lived.", "On PET-MAD 31 of 112 starts of Al(CH3)2Cl* on the clean face broke up, so it may split as it lands. Its state is only the lowest that stayed whole."]}, "run_times": ["a search for a fragment's layers with the learned potential PET-MAD (92 atoms): 2,304 s on 16 vCPUs (AMD EPYC).", "anneals by molecular dynamics, and relaxations with a learned potential, and not DFT (76 atoms): 90 s on one shared H100.", "relaxations with a learned potential, and not DFT, 2 runs (76 to 86 atoms): 2 s each on one shared H100.", "rev-vdW-DF2 relaxation of a slab in our DFT code, 11 runs (76 to 86 atoms): 61 to 385 s each on 16 vCPUs (AMD EPYC, Intel Xeon).", "rev-vdW-DF2 single point on a slab in our DFT code, with a search for lower electronic states, 8 runs (76 to 86 atoms): 32 to 488 s each on 16 vCPUs (AMD EPYC, Intel Xeon).", "a search for a fragment's poses with the learned potential PET-MAD (74 atoms): 1,308 s on 16 vCPUs (AMD EPYC).", "a search for a fragment's poses among spectators with the learned potential PET-MAD (86 atoms): 617 s on 16 vCPUs (Intel Xeon).", "r²SCAN+rVV10 single point on a slab in our DFT code, with a search for lower electronic states, 4 runs (76 to 86 atoms): 130 to 170 s each on 16 vCPUs (AMD EPYC, Intel Xeon).", "optB88-vdW single point on a slab in our DFT code, with a search for lower electronic states, 4 runs (76 to 86 atoms): 37 to 195 s each on 16 vCPUs (AMD EPYC, Intel Xeon).", "RPBE single point on a slab in our DFT code, with a search for lower electronic states, 4 runs (76 to 86 atoms): 24 to 67 s each on 16 vCPUs (AMD EPYC, Intel Xeon).", "rev-vdW-DF2 force constants of an adsorbate by finite differences in our DFT code, 2 runs (86 atoms): 369 to 496 s each on 16 vCPUs (AMD EPYC).", "rev-vdW-DF2 relaxation with a molecule's height held in our DFT code, with the learned potential PET-MAD choosing the steps, 2 runs (86 atoms): 67 to 358 s each on 16 vCPUs (AMD EPYC, Intel Xeon)."]}